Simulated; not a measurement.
{"formula": "ScTiCu4ZnAl", "space_group": "P4/mmm", "property": "optical response and colour of a metal", "method": {"name": "r²SCAN", "program": "dft", "known_error": "In our tests on 21 metals, its reflectance near 633 nm missed the measured one by 4 percentage points in the median, but by 19 to 28 in copper, TiN and AuAl₂, and in an earlier test by 38 in VN."}, "notes": ["The spectrum is that of independent particles, without local fields or spin–orbit coupling. The free electrons' damping isn't calculated, but taken as 0.1 eV. The transitions between bands are smeared by 0.1 eV, and their lifetimes, which would smooth peaks and dips, are left out.", "A reflectance is a flat surface's at normal incidence, and the colour is that of its mirror reflection in daylight. They and ε are means over polarisations. The film is free-standing and has that mean ε, and the sunlight is AM1.5G. The sphere is far smaller than the wavelength, and a value for a range is a mean over photon energy. The dip is the lowest clear local minimum from 390 to 750 nm, and its place is only rough.", "r²SCAN puts the filled d bands of Cu too high, so any transitions from them begin too low, in a true metal by some tenths of an eV.", "The lowest plasmon is taken as the first energy at which ε₁ rises through zero with an ε₂ under 2, or under 5 if that zero is sharp. The strongest peak of energy loss can lie far higher. Over 8 eV ε₁ often grazes zero, so the plasmon can be many eV wide, and another zero could have counted. Its energy hasn't been tested against measurement."], "values": {"unscreened_plasma_energy_of_free_electrons_eV": 4.27, "polarisation_of_plasmon_and_onset": "none, as they are those of the mean ε", "lowest_plasmon_eV": 14.76, "interband_onset_eV": null, "reflectance_percent": {"450 nm": 38, "550 nm": 41, "633 nm": 47, "650 nm": 49}, "permittivity_at_633_nm": {"ε1": -1.1, "ε2": 12}, "dip_in_reflectance": {"wavelength_nm": 490, "reflectance_percent": 36}, "interband_ε2": {"0.5 eV": 35, "0.75 eV": 35, "1 eV": 36, "1.25 eV": 29, "1.5 eV": 20, "2 eV": 12, "3 eV": 11, "5 eV": 13}, "plasmonic_quality_−ε1/ε2_at_633_nm": 0.09, "colour_CIELAB": {"L*": 71, "a*": 5, "b*": 5, "C*": 7}, "sunlight_absorbed_by_an_opaque_piece_percent": 46, "daylight_through_a_10_nm_film_percent": 39, "width_of_hyperbolic_range_eV": 0.0, "absorption_of_a_small_sphere_in_water_um2_per_um3": {"400 to 700 nm": 18, "700 to 1350 nm": 6.2}, "mean_interband_ε2_from_800_to_2500_nm": 31}, "structure": {"cell": {"a": 4.295, "c": 5.994}, "sites": [["Sc", "1a", 0, 0, 0], ["Ti", "1d", 0.5, 0.5, 0.5], ["Cu", "4i", 0, 0.5, 0.264], ["Zn", "1b", 0, 0, 0.5], ["Al", "1c", 0.5, 0.5, 0]], "relaxed_in": "r²SCAN", "starting_structure": "a calculated one from the Open Quantum Materials Database"}, "ground_state": {"method": "r²SCAN", "program": "dft", "energy_above_hull_meV_per_atom": 2, "magnetic_order": "none"}, "notes_on_the_results": {"notes": ["The mean ε₁ first rises through zero at 2.09 eV, but with an ε₂ of 11 that is too damped to count as a plasmon. The lowest zero that is sharp, or has little loss, is the plasmon at 14.76 eV.", "Up to 8 eV, the mean ε₂ of the transitions between bands has a local peak of 14 at 4.2 eV. It is already over 1 at 0.3 eV, the lowest energy that is looked at, so no onset is given. A clear window, in which it stays under 1 just above the plasmon, is looked for only where the plasmon lies under 5 eV.", "The absorption of a small sphere of it in water has no strong, clear peak between 0.5 and 5 eV, but rises to 40 μm² per μm³ by 5 eV. The sphere's plasmon needs ε₁ near −3.5 and a small ε₂.", "From 4.53 eV to 4.80 eV, ε₁ is negative for one polarisation and positive for another, and that is the widest of several such stretches. But to count as hyperbolic it has to be larger in size than ε₂ in both, and no such range is 0.05 eV wide. Within that stretch it comes nearest at 4.67 eV, where ε is −0.66 + 13i across c and 0.57 + 12i along c."]}, "run_times": {"this_property": ["r²SCAN single point with independent-particle optics (8 atoms, 490 k-points, 245-point k-mesh for the optics, 104 bands, k·p interpolation between the k-points): 62 s on 4 vCPUs (AMD EPYC)."]}}